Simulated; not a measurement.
{"formula": "Ca2AgBiSe4", "space_group": "P2/m", "property": "band gap", "method": {"name": "HSE06, without phonons or spin–orbit coupling, but for the values that name the coupling", "program": "dft", "known_error": "In our tests on 56 compounds of Tl, Pb or Bi, HSE06 without spin–orbit coupling missed the measured gap by 0.5 eV on average, and was usually too wide."}, "notes": ["The change that spin–orbit coupling makes to the gap is from HSE06 made self-consistent with it.", "In our tests on 16 gaps under 4 eV, HSE06 with the coupling was 0.2 eV narrower than measured on average, and it can be 1 eV narrower in an ionic crystal.", "Coordinates of k are in the reciprocal axes of the conventional cell.", "The remaining notes are on the crystal's structure and ground state.", "The ground state's two gaps alone don't show whether spin–orbit coupling has inverted the bands."], "values": {"band_gap_eV": 1.55, "gap_type": "indirect, but nearly direct", "valence_top_at": "zone-boundary point k = (0.5, 0, 0)", "conduction_bottom_at": "zone-boundary point k = (0, 0, 0.5)", "least_direct_gap_eV": 1.57, "least_direct_gap_at": "zone-boundary point k = (0.5, 0, 0)", "band_gap_with_spin_orbit_eV": 1.01, "gap_type_with_spin_orbit": "direct, or nearly so", "least_direct_gap_with_spin_orbit_eV": 1.01}, "structure": {"cell": {"a": 7.149, "b": 4.179, "c": 7.216, "beta": 109.54}, "sites": [["Ag", "1a", 0, 0, 0], ["Ca", "1e", 0.5, 0.5, 0], ["Ca", "1g", 0.5, 0, 0.5], ["Bi", "1f", 0, 0.5, 0.5], ["Se", "2m", 0.2492, 0, 0.7495], ["Se", "2n", 0.2464, 0.5, 0.2488]], "relaxed_in": "r²SCAN+rVV10", "starting_structure": "a calculated one from the Alexandria database"}, "ground_state": {"method": "r²SCAN+rVV10", "program": "dft", "energy_above_hull_meV_per_atom": 81, "band_gap_eV": 1.11, "band_gap_with_spin_orbit_eV": 0.59, "magnetic_order": "none"}, "run_times": {"this_property": ["HSE06 single point with band energies, 2 runs (8 atoms, bands at 6 k-points): 13 s (48 k-points) and 28 s (80 k-points) on 16 vCPUs (AMD EPYC).", "HSE06+SOC single point with band energies (8 atoms, 48 k-points, bands at 2 k-points): 2.0 min on 16 vCPUs (AMD EPYC).", "Together these used 43 vCPU-minutes."]}}